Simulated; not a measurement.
{"formula": "TaPd6Te", "space_group": "P4/mmm", "property": "relaxed structure and formation energy", "method": {"name": "r²SCAN", "program": "dft", "known_error": "On alloys and other crystals with few anions or none in our tests, it missed measured formation enthalpies by 0.05 eV per atom and volumes by 1.5% on average. Its competing phases and elements may have used any of our builds. Put on one zero, their energies agreed within 0.13 meV per atom in nine of ten, but about one magnetic run in fifty ended in another state."}, "notes": ["A learned potential took the relaxation's first steps, and DFT finished it. No distortion of lower symmetry was looked for, except any that an order of spins or orbitals brings, so the crystal may be unstable against one.", "The values with spin–orbit coupling rest on a further run, with no atom moved. All the others leave it out.", "The hull is built from a list of measured and predicted phases of these elements, in the same method. Most of those were relaxed by a learned potential and then loosely by DFT, which in a few left the potential's cell as it was.", "In our tests the cohesive energies of 22 transition metals missed by 0.4 eV per atom on average, and a compound carries its elements' errors in proportion.", "The states at the Fermi level are averaged over about 0.1 eV.", "A label such as Pd1 counts that element's sites, in the structure's order.", "Our list of phases has no other structure of this formula, so none was compared."], "values": {"formation_energy_eV_per_atom": -0.363, "energy_above_hull_meV_per_atom": 47, "cohesive_energy_eV_per_atom": 4.72, "band_gap_eV": 0.0, "states_at_fermi_level_per_eV_per_atom": 0.46, "unenhanced_sommerfeld_coefficient_mJ_per_K2_per_mol_of_atoms": 1.08, "density_g_per_cm3": 12.16, "volume_Å3_per_atom": 16.16, "magnetic_order": "none", "formation_energy_with_spin_orbit_eV_per_atom": -0.358, "band_gap_with_spin_orbit_eV": 0.0, "states_at_fermi_level_with_spin_orbit_per_eV_per_atom": 0.46, "dimensions_of_bonding": 3, "is_polar": false, "nearest_neighbours_Å": {"Pd–Pd": 2.73, "Ta–Pd": 2.73, "Pd–Te": 2.81}, "neighbours": {"Ta": "12 Pd (8 at 2.73 and 4 at 2.81 Å) [cuboctahedron]", "Pd1": "8 Pd at 2.73 Å and 4 Ta at 2.81 Å [cuboctahedron]", "Pd2": "4 Te at 2.81 Å and 8 Pd at 2.99 Å", "Pd3": "2 Ta at 2.73 Å, 8 Pd (2 at 2.73, 4 at 2.81 and 2 at 2.99 Å) and 2 Te at 2.99 Å", "Te": "12 Pd (4 at 2.81 and 8 at 2.99 Å) [TePd₁₂ cuboctahedron]"}, "shortest_distances_of_other_pairs_Å": {"Ta–Ta": 3.97}, "lowest_mixture_of_other_formulas": [{"formula": "TaPd5", "space_group": "Cmmm", "share_of_atoms": 0.562, "formation_energy_eV_per_atom": -0.4, "structure_is_from": "Alexandria"}, {"formula": "Pd3Te2", "space_group": "R32", "share_of_atoms": 0.312, "formation_energy_eV_per_atom": -0.398, "structure_is_from": "OQMD"}, {"formula": "TaPd3", "space_group": "I4/mmm", "share_of_atoms": 0.125, "formation_energy_eV_per_atom": -0.481, "structure_is_from": "the Materials Project"}], "energy_above_that_mixture_meV_per_atom": 47}, "structure": {"cell": {"a": 3.969, "c": 8.208}, "sites": [["Ta", "1a", 0, 0, 0], ["Pd", "1c", 0.5, 0.5, 0], ["Pd", "1d", 0.5, 0.5, 0.5], ["Pd", "4i", 0, 0.5, 0.2279], ["Te", "1b", 0, 0, 0.5]], "relaxed_in": "r²SCAN", "before_relaxation": {"source": "a calculated one from the Alexandria database", "space_group": "P4/mmm", "cell": {"a": 4.012, "c": 8.213}, "sites": [["Ta", "1a", 0, 0, 0], ["Pd", "1c", 0.5, 0.5, 0], ["Pd", "1d", 0.5, 0.5, 0.5], ["Pd", "4i", 0, 0.5, 0.2293], ["Te", "1b", 0, 0, 0.5]]}}, "notes_on_the_results": {"notes": ["Through its 4 Te, Pd2 shares edges with 12 Pd, and corners with 20 Pd (Pd–Te–Pd 118 to 180°). Through its 2 Te, Pd3 shares edges with 3 Pd, and corners with 16 Pd (Pd–Te–Pd 56 to 180°). That count leaves out Ta.", "The formation energy is relative to bcc Ta, fcc Pd (ferromagnetic in r²SCAN, unlike the real metal; the moments lower that metal by about 10 meV per Pd atom) and trigonal Te.", "No lower state came from starting with parallel or opposed spins."]}, "run_times": {"relaxation_and_ground_state": ["The learned potential PET-MAD, first guess at the structure, which DFT may not use (8 atoms): 9 s on 4 vCPUs (Intel Xeon).", "r²SCAN single point, 10 runs: from 6 s (8 atoms, 300 k-points, light settings) to 24 s (16 atoms, 150 k-points, spin-polarised, light settings) on 4 vCPUs (AMD EPYC), summing to 2.0 min.", "r²SCAN single point, 2 runs (16 atoms, spin-polarised, light settings): 12 s (196 k-points) and 12 s (150 k-points) on 16 vCPUs (AMD EPYC).", "r²SCAN relaxation (8 atoms, 294 k-points, 7 steps): 22 s on 4 vCPUs (AMD EPYC).", "r²SCAN relaxation (8 atoms, 648 k-points, 4 steps): 9 s on 16 vCPUs (AMD EPYC).", "r²SCAN single point with band energies (8 atoms, 384 k-points, bands at 164 k-points): 22 s on 4 vCPUs (AMD EPYC).", "r²SCAN single point with density of states (8 atoms, 144 k-points, 1,152-point k-mesh for the density of states): 15 s on 4 vCPUs (AMD EPYC).", "r²SCAN+SOC single point with density of states (8 atoms, 144 k-points, 1,152-point k-mesh for the density of states): 17 s on 16 vCPUs (AMD EPYC).", "Together these used 26 vCPU-minutes."]}}